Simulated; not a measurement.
{"formula": "Sr2Bi2O7", "space_group": "Imma", "property": "point defect", "of": {"defect": "interstitial Bi"}, "method": {"name": "r²SCAN supercell at one k-point, searched from several starting structures in PBEsol, relaxed in VASP, given its energies by single points in our DFT code, corrected for its size, and set against HSE06's band edges", "program": "VASP 6.6.1 for the supercells' structures, with our DFT code for their energies, our DFT code for the band edges and the permittivity, and pydefect 0.10.1 for the correction", "known_error": "This sort of defect wasn't checked systematically, but donors' levels deeper than 0.1 eV were 0.4 eV from measured ones on average, and anion vacancies' 0.6 eV; formation energies were 0.5 eV off for Schottky and Frenkel pairs, nearly all in halides, and a like calculation of neutral oxygen vacancies was 0.8 eV off. All those tests but the oxygen vacancies' had VASP's energies for the supercells, and not our DFT code's. The cells weren't relaxed again in our DFT code, which would usually change the energies only slightly. A capture's relaxation and emission peak are more sensitive to that."}, "notes": ["Charges from +5 to +1 were calculated, in a supercell of 88 atoms whose images lie 11.1 Å apart. There, at one mean-value k-point, away from Γ, VASP relaxed 19 defect structures with PBEsol, and then, with r²SCAN, the best at each charge that the defect held. A relaxation stops, often at its first step in the second functional, once it is predicted to gain under 4 meV more in the first or 8 meV in the second, and that gain is counted. One that runs out of steps may have up to 50 meV left. The size correction (after Kumagai and Oba) uses a static permittivity of 15 to 24 by axis."], "caution": "Some of these results are doubtful; see the notes after them.", "structure": {"cell": {"a": 7.814, "b": 10.811, "c": 7.892}, "sites": [["Sr", "4a", 0, 0, 0], ["Sr", "4c", 0.25, 0.25, 0.25], ["Bi", "4b", 0, 0, 0.5], ["Bi", "4d", 0.25, 0.25, 0.75], ["O", "4e", 0, 0.25, 0.8526], ["O", "8h", 0, 0.0949, 0.2747], ["O", "16j", 0.2115, 0.1185, 0.5599]], "relaxed_in": "r²SCAN", "starting_structure": "a guess, made by putting other elements into another crystal's structure, and relaxing or resizing it with learned potentials"}, "values": {"host_band_gap_eV": 1.67, "stable_charges": null, "transition_levels": [{"charges": "+5/+4", "above_valence_band_eV": null, "below_conduction_band_eV": null}, {"charges": "+4/+3", "above_valence_band_eV": null, "below_conduction_band_eV": null}, {"charges": "+3/+2", "above_valence_band_eV": null, "below_conduction_band_eV": null}, {"charges": "+2/+1", "above_valence_band_eV": null, "below_conduction_band_eV": null}], "formation_energy_with_fermi_level_at_valence_band_top_eV": {"+5": -3.19, "+4": -2.25, "+3": -1.16, "+2": null, "+1": null}, "formation_energy_with_fermi_level_in_mid_gap_eV": 0.99, "growth_for_these_energies": {"chemical_potentials_from_elements_at_0_K_eV": {"Bi": -2.34}, "in_equilibrium_with": ["solid SrBi₂O₄ from the Materials Project", "solid SrBiO₃ from the Materials Project"]}, "opposite_growth": {"chemical_potentials_from_elements_at_0_K_eV": {"Bi": -2.4}, "in_equilibrium_with": ["solid Sr₄Bi₂O₉ (structure by analogy)", "solid SrBiO₃ from the Materials Project"], "adds_to_formation_energy_eV": 0.07}, "unpaired_electrons": {"+5": 0, "+4": 1, "+3": 0, "+2": null}, "capture_of_a_carrier": {"charge_before": 4, "captures": "hole", "zero_phonon_line_eV": 0.93, "relaxation_energy_eV": 0.33, "mean_phonon_energy_meV": 57, "huang_rhys_factor": 5.7, "classical_barrier_to_nonradiative_capture_eV": 0.28, "emission_peak_if_radiative_eV": 0.61, "emission_width_at_300_K_eV": 0.36}}, "ground_state": {"method": "r²SCAN", "program": "our DFT code", "energy_above_hull_meV_per_atom": 0, "magnetic_order": "none"}, "notes_on_the_results": {"notes": ["Aligned by the mean electrostatic potential, HSE06's valence-band top lies 0.79 eV below r²SCAN's, and its conduction-band bottom 0.14 eV above r²SCAN's, whose gap is 0.74 eV with the supercell's settings. These values leave out spin–orbit coupling, which widens the ground state's gap by 0.04 eV. Unless it is said below, a deep level stays put while those edges move, so its depth changes by that edge's shift.", "The formation energies and levels are from single points in our DFT code with r²SCAN, at the same k-point, on the structures that VASP relaxed: the perfect cell's and the defect's at charges of +5, +4, +3, +2 and +1. The elements' energies are our DFT code's too, as the chemical potentials are. The structures, the spins, the orbitals that decide which states count, the band masses and the relaxation that follows a capture are VASP's. So are r²SCAN's own gap and band edges above, and the energy by which the perfect crystal traps a carrier, which therefore compares only roughly with the energies here.", "The level (+2/+1) isn't given: a further electron may well be held like the one before it, but this method can't show how deeply. It isn't known whether the defect can turn negative.", "At a charge of +3, it has 7 O at 2.12 to 2.40 Å. At a charge of +2, with one unpaired electron and 92% of the atoms' spin on six O and one Bi, it has 6 O at 2.09 to 2.31 Å, and 2 O atoms have moved 0.6 to 0.8 Å off their sites. At a charge of +4, with one unpaired electron, it has 7 O at 2.13 to 2.37 Å. At a charge of +5, it has 7 O at 2.14 to 2.30 Å.", "By these energies the crystal can't form from O₂ at 1000 K and 1 bar (−1.10 eV for O), so the growth that needs the least of that gas is taken, whether or not it is the best. From its element at 0 K, whatever else that would form, it costs 2.34 eV less.", "At a charge of +4 the defect can capture a hole from the valence-band top, which frees 0.93 eV. The atoms then move, by 1.5 amu^½ Å in mass-weighted distance, and give 0.33 eV to phonons, so the emission peaks at 0.61 eV. Of that relaxation, 0.21 eV is the correction for the cell's size, mostly for the ions' polarisation beyond it. The motion and its forces are only those within the cell. By the forces that set off that motion, the phonons' mean energy is 57 meV, and so the Huang–Rhys factor is 5.7. That makes the band 0.32 eV wide at half its height in the cold, and 0.36 eV at 300 K. The two states' parabolas cross 0.28 eV up, which is the classical barrier to capture without light. Any error in HSE06's gap passes into these energies. Stiff modes rule the phonons' mean energy, so the Huang–Rhys factor is a lower bound. The hole is taken from its band's edge, though by this method it first traps itself in this crystal, by 0.34 eV, which would lower the zero-phonon line by as much. In our tests in GaN, this method's emission peaks were 0.15 to 0.9 eV too low.", "At a charge of +5 the correction for the cell's size is 3.7 eV. It takes the charge as a point, and hasn't been tested here at so high a charge, so what rests on that state is less sure than usual.", "Whether a charge more negative than +1 is stable isn't known, since that turns on an energy that this method can't give.", "These numbers aren't settled, and are only for information. With the Fermi level at the valence-band top, the formation energy came out at 1.66 eV or less at a charge of +1 and 3.31 eV or less at 0. A bound isn't a run's energy, but that of the next charge with a weakly bound carrier added.", "With the Fermi level near enough to the valence-band top its energy is below zero, so it would form until it had pushed the Fermi level back.", "The size correction reaches 3.7 eV, so the energy at a charge of +5, +4 and +3 is less sure. The charges +4 and +3 are stable by 0.08 eV at most, which is within this method's error, so they may not all be stable. Each charge's spin was chosen at a k-point that splits degenerate levels, and in PBEsol unless another came close there, so a higher one may be the true one. Only its likeliest places were calculated, so a lower one may have been missed. Only the nearest neighbours are listed, so longer bonds may be left out.", "At some charges this defect may be lower with a carrier that traps itself beside it, since such a trap wasn't sought at every charge. So the values that this is likeliest to change aren't given, and the others are for the structures that were found.", "The remaining notes are on the crystal's structure and ground state.", "At its size, the gap in r²SCAN is typically 20 to 40% too narrow, by our tests, and can be under half the real one."]}, "run_times": {"this_property": ["Our DFT code, r²SCAN single point (22 atoms, 3×3×3 k-mesh): 12 s on 4 vCPUs (AMD EPYC).", "Our DFT code, HSE06 single point with band energies (22 atoms, 48 k-points, bands at 3 k-points): 16 min on 16 vCPUs (AMD EPYC).", "Our DFT code, r²SCAN single point with band energies (22 atoms, 4×4×4 k-mesh, bands at 4 k-points): 23 s on 4 vCPUs (AMD EPYC).", "Our DFT code, r²SCAN DFPT Γ-point phonons, permittivity and Born charges with their ground state (22 atoms, 4×4×4 k-mesh, further k-points of its own for the field's response): 2.1 min on 16 vCPUs (AMD EPYC).", "pydefect, finite-size charge corrections, 31 runs: 2 to 4 s each on 4 vCPUs, summing to 99 s.", "Our DFT code, r²SCAN single point, 6 runs (1 k-point): from 36 s (89 atoms, charged cell) to 1.9 min (88 atoms) on 4 vCPUs (Intel Xeon), summing to 6.4 min.", "Its runs, timed or not, include those on the perfect crystal, and any on an element, but not those behind its hull of competing phases."]}}